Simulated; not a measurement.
{"material": "amorphous SiO₂/largely crystalline HfO₂ with an oxide layer of 50% Ra and 50% Yb", "family": "dipole layers between amorphous silica and largely crystalline hafnia", "design": {"dopant": "Yb", "codopant": "Ra", "share": 50}, "added_cations_1e14_per_cm2": {"Ra": 3.63, "Yb": 3.63}, "method": "Learned potentials made this structure. NEP89 quenched the two films, and PET-MAD relaxed them, and then, with every mass set to 25 u, melted the middle of the stack at 5000 K, held it at 3200 K for 4.5 ps, cooled it to 1400 K in 9 ps and then to 100 K, and relaxed it. r²SCAN in VASP at 420 eV (PAW, Γ point, dipole correction) then relaxed it for up to 12 steps, towards 0.12 eV/Å. Atoms tagged 0 stayed where the potentials put them, and those tagged 2 moved as one body. A threshold shift is the vacuum step of a blank, which is the same stack with a layer of HfO₂, less this stack's. The learned potential is poor for open 4f shells, so it melted Lu in place of Yb, and only the DFT relaxation tells the two apart. There Yb is trivalent, with its 4f electrons held in the core, so their levels are left out of the gap. Our DFT code has no PAW file of Eu, Gd or Yb with 4f in the core, so VASP calculated these cells. The undoped ones are our DFT code's.", "check_against_measurements": "This method missed its check: for six elements, differences between mean shifts were 0.32 V off, where 0.25 was allowed and predicting no change gives 0.44. That supports a large change's direction, and not its size. The other quantities are unchecked. No measured shift was compared for Ra. No measured shift was compared for Yb.", "limits": "There is no silicon channel, gate metal or fixed charge, and the layer was put at the interface by hand. The potentials have no explicit long-range electrostatics. PET-MAD's energies favour large dipoles more than r²SCAN's do, so it probably exaggerates differences between layers. The slab's free faces can set its gap. The melt's height is fixed by an assumed volume for each oxide, which the added thickness mostly repeats.", "note": "This is one small glass. Its step scatters from glass to glass by 0.6 to 1.2 V, depending on the layer, so only the mean of many is a prediction. A state's shares are of its weight inside VASP's PAW spheres, and another division would give other shares.", "zero_of_the_shifts": "The blank only adds HfO₂ to HfO₂, which should shift nothing, yet its vacuum step lies 0.26 ± 0.05 V from that of the stack with no layer, for an unknown cause. So the zero of these shifts is unsure by about that much, and those from the blank were mostly more negative than the measured ones.", "threshold_shift_of_all_cells_V": {"mean": -0.791, "standard_error": 0.085, "cells": 128, "mean_from_the_stack_with_no_layer": -0.526}, "r2SCAN": {"vacuum_step_hafnia_less_silica_eV": -1.901, "slab_gap_eV": 3.295, "highest_filled_state_shares": {"O": 0.92, "Si": 0.01, "Hf": 0.04, "Yb": 0.02, "Ra": 0.02}, "lowest_empty_state_shares": {"O": 0.2, "Si": 0.0, "Hf": 0.8, "Yb": 0.0, "Ra": 0.01}, "threshold_shift_V": 0.81, "largest_force_left_eV_per_angstrom": 0.396, "dopants": {"Ra": {"effective_coordination_number": 7.39, "oxygen_bond_angstrom": 2.897, "share_of_its_oxygens_on_Si": 0.12, "share_of_its_oxygens_on_Hf": 0.88}, "Yb": {"effective_coordination_number": 5.05, "oxygen_bond_angstrom": 2.19, "share_of_its_oxygens_on_Si": 0.59, "share_of_its_oxygens_on_Hf": 0.53}}, "Si_O_Si_bridges": 42, "oxygens_on_one_Si": 12, "O_O_bonds": 0}, "structure_from_the_learned_potentials": {"cell_angstrom": [10.5, 10.5, 30.0], "elements": "O O O Si O O Si Si O O O O O O Si O O Si Si O O O Si O O Si Si Si Si O O O Si Si O O O O O O O O O Si O Si O O O O O O Si Si Si O Si O Si O Si O O Si O Si Si O O O O O O O Hf Hf O O O Hf O O O Hf O Hf Hf O O O O Hf O Hf O O Hf O Hf O Hf O O Hf O Hf O O O O O O Hf O O O O Hf Hf Hf O O O O O Hf O Hf O O O Hf Hf Hf O O Hf O Hf O O O O O Yb Ra O O Ra O O Yb O O O Yb O O Ra Ra Yb O", "tags": "010101000100110001111001111100000010100001110011001100111000000011110011212111122111122221111111211112222122122221112211222111121211211221221121111111111111111111", "positions_angstrom": [[1.491, 1.993, 9.001], [2.707, 4.012, 10.652], [9.067, 2.102, 5.495], [4.731, 8.889, 12.121], [9.126, 8.83, 7.653], [3.364, 2.111, 12.833], [10.117, 4.784, 8.377], [3.852, 3.66, 6.664], [1.049, 8.034, 7.719], [4.657, 8.338, 10.62], [8.272, 7.332, 5.652], [5.706, 0.946, 8.222], [7.315, 2.161, 9.9], [0.319, 10.104, 9.278], [5.2, 6.271, 7.279], [8.322, 10.027, 5.457], [3.523, 3.583, 8.224], [0.655, 1.005, 9.995], [1.463, 5.737, 14.426], [8.208, 4.966, 13.923], [8.726, 8.879, 12.001], [2.605, 4.09, 5.752], [10.39, 8.672, 8.655], [1.561, 0.714, 11.325], [8.111, 6.302, 11.545], [8.397, 2.174, 11.108], [7.545, 9.966, 11.616], [7.702, 4.957, 12.41], [1.323, 4.971, 6.126], [8.034, 4.657, 5.849], [4.728, 7.453, 6.273], [4.507, 6.543, 8.726], [7.152, 0.854, 8.973], [3.943, 8.838, 6.569], [2.355, 7.312, 10.068], [4.949, 4.838, 6.574], [10.267, 4.843, 9.95], [9.481, 3.463, 7.673], [6.614, 1.457, 5.776], [8.233, 0.871, 7.754], [0.058, 4.29, 5.387], [3.747, 10.172, 12.258], [4.125, 6.423, 15.766], [3.703, 7.794, 9.381], [1.112, 4.947, 7.754], [1.286, 8.006, 6.107], [9.835, 1.763, 10.516], [3.743, 1.694, 10.275], [4.82, 10.1, 6.142], [6.773, 6.34, 7.54], [8.327, 3.632, 11.72], [7.32, 10.073, 9.997], [9.26, 3.594, 6.056], [5.319, 1.043, 6.632], [2.841, 2.859, 9.491], [4.424, 3.982, 14.746], [3.117, 1.047, 11.646], [9.29, 6.03, 7.737], [9.034, 8.709, 6.028], [0.013, 8.662, 5.379], [8.076, 6.075, 6.656], [2.578, 8.879, 5.718], [1.52, 6.485, 5.629], [8.101, 0.973, 6.131], [6.237, 9.434, 12.411], [3.686, 7.683, 14.839], [9.262, 7.443, 11.342], [9.809, 7.729, 9.851], [3.565, 8.89, 8.148], [4.25, 2.17, 6.236], [9.96, 2.003, 16.039], [7.972, 0.948, 12.136], [6.905, 5.487, 23.915], [1.163, 0.338, 17.795], [4.193, 5.724, 24.015], [5.113, 9.005, 20.365], [0.864, 10.156, 14.692], [3.161, 5.355, 18.396], [5.703, 4.33, 17.183], [4.31, 1.821, 24.054], [8.217, 0.372, 24.057], [3.88, 9.0, 15.71], [6.128, 4.38, 20.391], [0.392, 5.151, 19.722], [2.379, 2.86, 17.152], [6.975, 7.414, 23.228], [1.411, 3.68, 22.446], [5.272, 7.437, 24.448], [10.491, 3.604, 24.034], [8.456, 0.143, 17.069], [4.428, 9.971, 18.746], [0.414, 3.603, 16.882], [1.712, 0.505, 20.417], [10.36, 10.493, 16.345], [8.223, 1.523, 21.77], [0.31, 3.072, 18.823], [9.568, 9.194, 23.85], [2.063, 3.855, 20.496], [3.831, 5.414, 20.238], [8.915, 4.864, 19.901], [5.502, 1.281, 18.857], [8.034, 8.172, 24.621], [8.32, 6.297, 22.084], [9.183, 5.224, 23.608], [5.7, 2.07, 22.621], [2.052, 1.981, 19.134], [2.724, 2.23, 22.972], [4.903, 5.511, 22.2], [10.29, 7.24, 19.79], [2.339, 5.136, 23.452], [2.988, 0.113, 24.214], [8.492, 9.127, 22.139], [6.395, 3.992, 22.466], [4.507, 7.192, 19.787], [3.462, 9.482, 21.812], [3.989, 2.396, 19.305], [10.266, 6.884, 24.094], [4.183, 9.05, 23.684], [7.262, 4.428, 18.639], [8.399, 6.978, 20.128], [4.64, 3.771, 24.529], [5.501, 0.131, 24.174], [8.028, 3.411, 23.513], [5.873, 1.052, 16.921], [2.138, 6.412, 20.841], [6.443, 4.625, 14.91], [8.621, 4.027, 16.985], [9.394, 1.916, 23.391], [7.044, 6.397, 15.68], [0.215, 0.466, 24.002], [10.436, 6.122, 14.692], [3.738, 4.585, 16.635], [6.837, 0.231, 22.549], [7.795, 2.028, 16.614], [0.283, 5.484, 17.721], [2.886, 7.464, 23.91], [1.697, 0.334, 22.481], [7.019, 8.397, 19.822], [1.303, 6.941, 22.703], [5.808, 8.885, 22.281], [0.343, 1.979, 21.937], [0.091, 5.238, 21.987], [0.845, 8.91, 22.817], [6.194, 0.323, 20.507], [0.116, 8.31, 14.081], [9.226, 0.32, 19.847], [2.071, 7.322, 14.584], [9.729, 8.434, 16.044], [2.184, 8.313, 18.413], [7.331, 2.352, 18.657], [7.753, 6.394, 18.276], [9.024, 6.267, 16.346], [0.088, 7.121, 12.205], [4.355, 7.827, 13.329], [6.056, 4.79, 12.687], [3.923, 4.107, 12.615], [6.97, 2.72, 15.014], [1.824, 4.669, 15.587], [3.557, 1.047, 15.282], [6.412, 8.595, 16.905], [1.355, 5.742, 10.925], [2.091, 5.232, 13.021]]}, "structure_after_r2SCAN": {"cell_angstrom": [10.5, 10.5, 30.0], "elements": "O O O Si O O Si Si O O O O O O Si O O Si Si O O O Si O O Si Si Si Si O O O Si Si O O O O O O O O O Si O Si O O O O O O Si Si Si O Si O Si O Si O O Si O Si Si O O O O O O O Hf Hf O O O Hf O O O Hf O Hf Hf O O O O Hf O Hf O O Hf O Hf O Hf O O Hf O Hf O O O O O O Hf O O O O Hf Hf Hf O O O O O Hf O Hf O O O Hf Hf Hf O O Hf O Hf O O O O O Yb Ra O O Ra O O Yb O O O Yb O O Ra Ra Yb O", "tags": "010101000100110001111001111100000010100001110011001100111000000011110011212111122111122221111111211112222122122221112211222111121211211221221121111111111111111111", "positions_angstrom": [[1.491, 1.993, 9.001], [2.694, 4.007, 10.634], [9.067, 2.102, 5.495], [4.809, 8.94, 12.029], [9.126, 8.83, 7.653], [3.287, 2.103, 12.784], [10.117, 4.784, 8.377], [3.852, 3.66, 6.664], [1.049, 8.034, 7.719], [4.777, 8.41, 10.52], [8.272, 7.332, 5.652], [5.706, 0.946, 8.222], [7.321, 2.169, 9.902], [0.27, 10.125, 9.258], [5.2, 6.271, 7.279], [8.322, 10.027, 5.457], [3.523, 3.583, 8.224], [0.63, 1.018, 9.982], [1.525, 5.872, 14.317], [8.148, 5.282, 13.869], [8.799, 8.918, 11.973], [2.605, 4.09, 5.752], [10.39, 8.672, 8.655], [1.55, 0.655, 11.28], [8.064, 6.36, 11.427], [8.405, 2.242, 11.116], [7.616, 10.013, 11.608], [7.654, 5.065, 12.372], [1.323, 4.971, 6.126], [8.034, 4.657, 5.849], [4.728, 7.453, 6.273], [4.507, 6.543, 8.726], [7.152, 0.854, 8.973], [3.943, 8.838, 6.569], [2.422, 7.365, 10.133], [4.949, 4.838, 6.574], [10.26, 4.839, 9.949], [9.481, 3.463, 7.673], [6.614, 1.457, 5.776], [8.233, 0.871, 7.754], [0.058, 4.29, 5.387], [3.784, 10.182, 12.191], [4.286, 6.202, 15.276], [3.747, 7.819, 9.384], [1.112, 4.947, 7.754], [1.286, 8.006, 6.107], [9.848, 1.828, 10.526], [3.738, 1.68, 10.244], [4.82, 10.1, 6.142], [6.773, 6.34, 7.54], [8.279, 3.694, 11.754], [7.373, 10.09, 9.993], [9.26, 3.594, 6.056], [5.319, 1.043, 6.632], [2.837, 2.856, 9.484], [4.388, 3.789, 14.701], [3.094, 1.033, 11.608], [9.29, 6.03, 7.737], [9.034, 8.709, 6.028], [0.013, 8.662, 5.379], [8.076, 6.075, 6.656], [2.578, 8.879, 5.718], [1.52, 6.485, 5.629], [8.101, 0.973, 6.131], [6.295, 9.5, 12.379], [3.826, 7.63, 14.675], [9.261, 7.45, 11.299], [9.823, 7.719, 9.819], [3.565, 8.89, 8.148], [4.25, 2.17, 6.236], [9.976, 2.285, 15.795], [8.024, 0.994, 12.141], [6.909, 5.854, 23.649], [1.069, 0.524, 17.543], [4.197, 6.091, 23.749], [5.079, 9.383, 20.111], [0.955, 10.33, 14.498], [3.257, 5.633, 18.11], [5.773, 4.539, 16.982], [4.314, 2.188, 23.788], [8.221, 0.74, 23.791], [4.004, 8.867, 15.659], [6.17, 4.732, 20.151], [0.385, 5.518, 19.484], [2.315, 2.987, 16.953], [6.978, 7.782, 22.962], [1.415, 4.047, 22.18], [5.275, 7.804, 24.182], [10.495, 3.972, 23.768], [8.466, 0.433, 16.815], [4.424, 10.364, 18.507], [0.35, 3.892, 16.69], [1.735, 0.866, 20.177], [10.33, 10.774, 16.065], [8.222, 1.893, 21.537], [0.318, 3.379, 18.624], [9.571, 9.562, 23.584], [2.092, 4.194, 20.241], [3.828, 5.778, 19.972], [8.929, 5.199, 19.683], [5.528, 1.624, 18.616], [8.037, 8.54, 24.355], [8.324, 6.664, 21.818], [9.187, 5.591, 23.343], [5.704, 2.438, 22.355], [2.07, 2.349, 18.935], [2.728, 2.598, 22.707], [4.907, 5.878, 21.934], [10.264, 7.586, 19.557], [2.343, 5.504, 23.186], [2.992, 0.48, 23.948], [8.496, 9.495, 21.874], [6.399, 4.36, 22.201], [4.44, 7.57, 19.573], [3.468, 9.862, 21.572], [4.022, 2.81, 18.954], [10.27, 7.251, 23.828], [4.186, 9.418, 23.418], [7.311, 4.715, 18.42], [8.378, 7.305, 19.853], [4.644, 4.139, 24.263], [5.505, 0.499, 23.909], [8.032, 3.778, 23.247], [5.908, 1.365, 16.701], [2.109, 6.734, 20.564], [6.291, 4.956, 14.831], [8.68, 4.307, 16.802], [9.398, 2.283, 23.125], [6.935, 6.714, 15.495], [0.219, 0.834, 23.736], [10.499, 6.245, 14.566], [3.736, 4.516, 16.509], [6.841, 0.598, 22.283], [7.79, 2.326, 16.382], [0.286, 5.797, 17.506], [2.89, 7.832, 23.644], [1.7, 0.702, 22.215], [6.974, 8.704, 19.586], [1.307, 7.309, 22.437], [5.812, 9.252, 22.015], [0.355, 2.35, 21.688], [0.096, 5.598, 21.744], [0.849, 9.278, 22.551], [6.181, 0.677, 20.275], [0.208, 8.463, 13.902], [9.288, 0.695, 19.591], [2.167, 7.425, 14.452], [9.686, 8.663, 15.733], [2.176, 8.501, 18.064], [7.369, 2.652, 18.436], [7.776, 6.68, 18.022], [8.937, 6.496, 16.017], [0.098, 7.112, 12.128], [4.435, 7.846, 13.169], [6.001, 4.907, 12.618], [3.918, 4.059, 12.625], [7.037, 3.095, 14.82], [1.873, 4.853, 15.516], [3.516, 1.011, 15.184], [6.533, 8.956, 16.755], [1.375, 5.751, 10.892], [2.143, 5.282, 12.944]]}, "run_times": ["melt and quench of 2 cells with the learned potential PET-MAD, 64 runs (162 atoms): 2,057 to 6,083 s each on 4 vCPUs (AMD EPYC, Intel Xeon).", "r²SCAN relaxation in VASP, 128 runs (162 atoms): 1,213 to 7,098 s each on 16 vCPUs (AMD EPYC, Intel Xeon).", "HSE06 single point in VASP, 4 runs (162 atoms): 1,849 to 2,240 s each on 16 vCPUs (AMD EPYC, Intel Xeon)."]}